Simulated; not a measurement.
{"formula": "Rh6BSb2", "space_group": "C2/m", "property": "relaxed structure and formation energy", "method": {"name": "r²SCAN", "program": "dft", "known_error": "On compounds other than oxides and halides in our tests, it missed measured formation enthalpies by 0.06 eV per atom and volumes by 1.6% on average. Its competing phases and elements may have used one too. Put on one zero, their energies agreed within 0.13 meV per atom in nine of ten, but about one magnetic run in fifty ended in another state."}, "notes": ["A learned potential took the relaxation's first steps, and DFT finished it. No distortion of lower symmetry was looked for, except any that an order of spins or orbitals brings, so the crystal may be unstable against one.", "The values with spin–orbit coupling rest on a further run, with no atom moved. All the others leave it out.", "The hull is built from a list of measured and predicted phases of these elements, in the same method. Most of those were relaxed by a learned potential and then loosely by DFT, which in a few left the potential's cell as it was.", "In our tests the cohesive energies of 22 transition metals missed by 0.4 eV per atom on average, and a compound carries its elements' errors in proportion.", "The states at the Fermi level are averaged over about 0.1 eV.", "A label such as Rh1 counts that element's sites, in the structure's order.", "Our list of phases has no other structure of this formula, so none was compared."], "structure": {"cell": {"a": 9.858, "b": 5.684, "c": 5.687, "beta": 125.01}, "sites": [["Rh", "4i", 0.2541, 0, 0.1997], ["Rh", "8j", 0.0255, 0.2551, 0.2806], ["B", "2a", 0, 0, 0], ["Sb", "4i", 0.2492, 0, 0.7401]], "relaxed_in": "r²SCAN", "before_relaxation": {"source": "a calculated one from the Alexandria database", "space_group": "C2/m", "cell": {"a": 9.944, "b": 5.74, "c": 5.739, "beta": 125.08}, "sites": [["Rh", "4i", 0.2542, 0, 0.2004], ["Rh", "8j", 0.0255, 0.2551, 0.2806], ["B", "2a", 0, 0, 0], ["Sb", "4i", 0.2493, 0, 0.7409]]}}, "values": {"formation_energy_eV_per_atom": -0.354, "energy_above_hull_meV_per_atom": 0, "cohesive_energy_eV_per_atom": 5.23, "band_gap_eV": 0.0, "states_at_fermi_level_per_eV_per_atom": 0.7, "unenhanced_sommerfeld_coefficient_mJ_per_K2_per_mol_of_atoms": 1.65, "density_g_per_cm3": 11.09, "volume_Å3_per_atom": 14.5, "magnetic_order": "none", "formation_energy_with_spin_orbit_eV_per_atom": -0.348, "band_gap_with_spin_orbit_eV": 0.0, "states_at_fermi_level_with_spin_orbit_per_eV_per_atom": 0.69, "dimensions_of_bonding": 3, "is_polar": false, "nearest_neighbours_Å": {"Rh–B": 2.06, "Rh–Sb": 2.59}, "neighbours": {"Rh1": "1 B at 2.07 Å, 4 Sb (1 at 2.59, 2 at 2.87 and 1 at 3.10 Å) and 8 Rh at 2.81 to 2.93 Å", "Rh2": "1 B at 2.06 Å, 4 Sb (2 at 2.68, 1 at 3.01 and 1 at 3.03 Å) and 8 Rh at 2.78 to 2.93 Å", "B": "6 Rh (4 at 2.06 and 2 at 2.07 Å) [BRh₆ octahedron]", "Sb": "12 Rh at 2.59 to 3.10 Å"}, "shortest_distances_of_other_pairs_Å": {"Sb–Sb": 3.95}, "lowest_mixture_of_other_formulas": [{"formula": "Rh3Sb2", "space_group": "Cmcm", "share_of_atoms": 0.556, "formation_energy_eV_per_atom": -0.449, "structure_is_from": "our own calculations"}, {"formula": "Rh2B", "space_group": "P2_1/m", "share_of_atoms": 0.333, "formation_energy_eV_per_atom": -0.316, "structure_is_from": "our own calculations"}, {"formula": "Rh", "share_of_atoms": 0.111}], "energy_above_that_mixture_meV_per_atom": 0}, "notes_on_the_results": {"notes": ["The formation energy is relative to fcc Rh, α-rhombohedral B and rhombohedral Sb.", "The relaxed crystal is itself among the listed phases, one from Alexandria.", "No lower state came from starting with parallel or opposed spins."]}, "run_times": {"relaxation_and_ground_state": ["The learned potential PET-MAD, first guess at the structure, which DFT may not use (9 atoms): 12 s on 4 vCPUs (AMD EPYC).", "r²SCAN single point, 8 runs (9 atoms): from 12 s (6×6×6 k-mesh, light settings) to 36 s (6×6×6 k-mesh, spin-polarised, light settings) on 4 vCPUs (AMD EPYC), summing to 3.3 min.", "r²SCAN single point, 3 runs: from 11 s (9 atoms, 700 k-points) to 16 s (9 atoms, 6×6×6 k-mesh, spin-polarised, light settings) on 16 vCPUs (AMD EPYC), summing to 39 s.", "r²SCAN relaxation (9 atoms, 300 k-points, 6 steps): 13 s on 16 vCPUs (AMD EPYC).", "r²SCAN single point with band energies (9 atoms, 7×7×7 k-mesh, bands at 424 k-points): 13 s on 16 vCPUs (AMD EPYC).", "r²SCAN single point with density of states (9 atoms, 5×5×5 k-mesh, 10×10×10 k-mesh for the density of states): 8 s on 16 vCPUs (AMD EPYC).", "r²SCAN+SOC single point with density of states (9 atoms, 5×5×5 k-mesh, 10×10×10 k-mesh for the density of states): 31 s on 16 vCPUs (AMD EPYC).", "Together these used 42 vCPU-minutes."]}}